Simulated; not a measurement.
{"material": "amorphous Sn₄₇Zn₄₀In₁₃ oxide", "nominal_atomic_percent": {"In": 5.13, "O": 60.55, "Sn": 18.54, "Zn": 15.78}, "how_its_cells_were_made": "The learned potential PET-MAD-S 1.6 cooled 6 melts of about 100 atoms (starting temperature 3100 to 3800 K) at 69 to 650 K/ps, with its pressure corrected to DFT's, to 45% of their starting temperature, and then to 300 K in a few ps. VASP, in r²SCAN+rVV10 without spin, then relaxed each glass's atoms and volume at 0 K. Springs kept the hot anions from pairing. So fast a quench leaves more disorder than a real glass has, and the composition may really crystallise or unmix.", "cells": 6, "density": {"method": "The volume that VASP's r²SCAN+rVV10 gave after the learned potential's quench.", "known_error": "It was 4% from the measured density (root mean square) in 45 oxide glasses and dense films.", "g_per_cm3": 6.28}, "thermal_conductivity": {"method": "Calculated by the harmonic theory of Allen and Feldman, in r²SCAN+rVV10 without spin, by our plane-wave PAW DFT code. That relaxed each cell's atoms again at its volume, to 0.003 eV/Å, and found its force constants by perturbation theory, at 500 eV and Γ. They were interpolated to 4×4×4 wavevectors, with the long-ranged forces of the Born charges. A mode's diffusivity sums its couplings to the others by the heat flux, and we gave that sum's delta function a Gaussian's standard deviation of 0.99 to 1 meV, which is four spacings of the lower half of the modes. The modes have Bose–Einstein statistics, and the structure is frozen at every temperature. Anharmonicity, the long free paths of sound waves, any electrons' heat and a film's interfaces are left out.", "known_error": "It usually reads low, and it failed its check on films. For about 55 bulk oxide glasses at room temperature, it gave a median 0.8 of the measured value, and 0.65 to 1.1 for eight in ten. About a quarter of those were measured as diffusivities, which we multiplied by our own heat capacities. For 19 oxide and nitride films the median was 0.8 too, but that range was 0.5 to 1.6, and it predicted the changes between one laboratory's films no better than assuming none. In–Zn and In–Ga–Zn oxides read 0.45 to 0.75, and no oxide of Hf or Zr could be checked. Other temperatures are nearly unchecked, and the cold values can be much lower still, as Si₃N₄'s was at 100 K.", "numerical_tests": "In tests on three to fourteen oxide cells each, other k-points, a higher cutoff or HSE06 moved the value at 300 K by under 2%. Twice the atoms moved Al₂O₃'s by 2%, and SiO₂'s by −1 ± 8%. VASP's force constants, with our own sum, agreed within 3% in two cells.", "at_300_k_w_per_m_k": 0.788, "its_standard_error_over_the_cells": 0.01, "by_cell_at_300_k_w_per_m_k": {"1": 0.776, "2": 0.782, "3": 0.794, "4": 0.752, "5": 0.787, "6": 0.835}, "thermal_diffusivity_at_300_k_mm2_per_s": 0.31, "by_temperature_w_per_m_k": {"100 K": 0.44, "150 K": 0.579, "200 K": 0.675, "250 K": 0.742, "300 K": 0.788, "400 K": 0.844, "500 K": 0.874, "600 K": 0.892}}, "minimum_thermal_conductivity": {"method": "Cahill and Pohl's formula, for comparison, with the speeds of sound from Voigt's averages of VASP's r²SCAN+rVV10 elastic constants. For those a learned potential proposed how the ions follow a strain.", "known_error": "For about 75 oxides and nitrides, the value at 300 K was a median 1.0 times the measured one, and 0.7 to 1.6 for eight in ten. Such cells' Young's moduli average about a fifth under the measured ones, so the speeds are probably a tenth low.", "longitudinal_and_transverse_speeds_km_per_s": [5.12, 2.58], "at_300_k_w_per_m_k": 0.94, "at_high_temperature_w_per_m_k": 1.1}, "thermodynamics": {"method": "Our harmonic sums over the same r²SCAN+rVV10 modes of our DFT code, at constant volume.", "known_error": "They weren't checked against measurements. They leave out anharmonicity, expansion, the glass transition and the configurational entropy.", "heat_capacity_j_per_g_k": {"100 K": 0.18, "150 K": 0.262, "200 K": 0.325, "250 K": 0.371, "300 K": 0.405, "400 K": 0.447, "500 K": 0.47, "600 K": 0.485}, "vibrational_entropy_at_300_k_j_per_k_and_mole_of_atoms": 21.4, "zero_point_energy_mev_per_atom": 63.8}, "vibrations": {"method": "Our sums over the same harmonic r²SCAN+rVV10 modes and Allen–Feldman diffusivities of our DFT code, with the cells pooled. A participation ratio is 1 where all atoms share a mode's energy equally.", "known_error": "They weren't checked against measurements. In four cells of various glasses, VASP's wavenumbers agreed within about 5 cm⁻¹ (root mean square). So small a cell describes the lowest band poorly, and overstates a localised mode's participation ratio.", "columns": ["per cent of the modes", "their mean diffusivity in mm²/s", "per cent of the conductivity at 300 K", "their mean participation ratio at Γ", "per cent of the infrared intensity at Γ, by the Born charges of every cell"], "by_wavenumber_per_cm": {"0 to 50": [1.7, 0.832, 6.0, 0.16, 0.2], "50 to 100": [9.1, 0.45, 16.8, 0.27, 1.2], "100 to 150": [11.6, 0.397, 18.6, 0.32, 2.1], "150 to 200": [9.8, 0.379, 14.6, 0.38, 4.4], "200 to 250": [9.2, 0.302, 10.4, 0.4, 6.0], "250 to 300": [7.8, 0.233, 6.6, 0.37, 7.6], "300 to 350": [6.0, 0.192, 3.9, 0.29, 9.4], "350 to 400": [5.8, 0.201, 3.7, 0.24, 10.4], "400 to 450": [6.1, 0.234, 4.3, 0.26, 14.5], "450 to 500": [6.2, 0.247, 4.2, 0.27, 14.3], "500 to 550": [6.3, 0.251, 4.0, 0.26, 9.8], "550 to 600": [5.7, 0.233, 3.0, 0.23, 7.0], "600 to 650": [5.2, 0.194, 2.1, 0.18, 5.3], "650 to 700": [4.8, 0.147, 1.3, 0.15, 4.1], "700 to 750": [3.0, 0.084, 0.4, 0.09, 2.4], "750 to 800": [1.4, 0.023, 0.0, 0.03, 1.0], "800 to 850": [0.2, 0.01, 0.0, 0.02, 0.1]}}, "dielectric_response": {"method": "Perturbation theory in r²SCAN+rVV10 by our DFT code, on a shifted 2×2×2 mesh, with the ions' part from the harmonic modes at Γ. One soft mode can dominate that part in a cell, so these are medians over every cell.", "known_error": "These weren't themselves checked against measurements. In 356 oxide cells both constants were a median 2% above those of a method in VASP, whose static constant erred by about 25% against measured oxides. That one was 1.6 to 1.8 times too high for five of nine films with much La or Zr, and only 0.4 to 0.6 of the four highest measured constants, those of Nb₂O₅, SrTa₂O₆, LaLuO₃ and a bismuth borate.", "electronic_dielectric_constant": 4.28, "static_dielectric_constant": 15.1, "mean_born_charges_e": {"In": 3.31, "O": -2.07, "Sn": 4.0, "Zn": 2.17}}, "notes_on_the_results": {"remarks": ["2 of the 6 melts showed Bragg peaks at first, and ended amorphous only when cooled again, faster."]}, "run_times": ["r²SCAN+rVV10 relaxation, perturbation theory with a field and Allen–Feldman sums in our DFT code, 6 runs (99 to 104 atoms): 667 to 801 s each on 16 vCPUs (AMD EPYC)."]}